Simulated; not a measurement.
{"formula": "Sc2WSi2", "space_group": "P4/mbm", "property": "electric field gradients and quadrupole couplings", "method": {"name": "r²SCAN", "program": "dft", "known_error": "In our tests on 74 crystals, 83 quadrupole couplings of various elements lay typically 10% from the measured ones, and within 25% four times in five, though small ones can be far off."}, "notes": ["The gradients are for atoms at rest. Vzz is the tensor's principal value of largest size. A coupling is the size of eQVzz/h, for the isotope's tabulated quadrupole moment Q (Stone, IAEA, INDC(NDS)-0833, 2021).", "Spin–orbit coupling is left out, which can move the gradients at and beside W. In our tests it moved some heavy elements' by next to nothing, and Bi's in Bi₂Se₃ by over half.", "We haven't compared a gradient at W with measurement, so the known error doesn't cover it."], "caution": "Some of these results are doubtful; see the notes after them.", "values": {"sites": {"Sc": {"Vzz_1e21_V_per_m2": -1.87, "asymmetry": 0.23, "Vzz_axis": "at right angles to c", "isotope": "45Sc", "quadrupole_coupling_size_MHz": 9.95, "highest_NQR_line_MHz": 2.12}, "W": {"Vzz_1e21_V_per_m2": 33.3, "asymmetry": 0.0}, "Si": {"Vzz_1e21_V_per_m2": -2.18, "asymmetry": 0.53}}}, "structure": {"cell": {"a": 6.662, "c": 3.842}, "sites": [["Sc", "4g", 0.1766, 0.6766, 0], ["W", "2b", 0, 0, 0.5], ["Si", "4h", 0.371, 0.871, 0.5]], "relaxed_in": "r²SCAN", "starting_structure": "a calculated one from the Alexandria database"}, "ground_state": {"method": "r²SCAN", "program": "dft", "energy_above_hull_meV_per_atom": 84, "magnetic_order": "none"}, "notes_on_the_results": {"notes": ["At W and Si, a coarser mesh of k-points may change the gradient by up to a quarter, or by 0.04 × 10²¹ V/m² where it is small."]}, "run_times": {"this_property": ["r²SCAN single point with electric field gradients (10 atoms, 2,268 k-points): 13 s on 16 vCPUs (AMD EPYC).", "r²SCAN single point with electric field gradients (10 atoms, 1,078 k-points): 21 s on 4 vCPUs (AMD EPYC).", "Together these used 4.9 vCPU-minutes."]}}